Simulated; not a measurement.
{"formula": "Ca2Rh3Ir", "space_group": "P6_3/mmc", "property": "electric field gradients and quadrupole couplings", "method": {"name": "r²SCAN", "program": "dft", "known_error": "These runs use's own PAW data, which differ from the ground state's."}, "notes": ["The gradients are for atoms at rest. Vzz is the tensor's principal value of largest size. A coupling is the size of eQVzz/h, for the isotope's tabulated quadrupole moment Q (Stone, IAEA, INDC(NDS)-0833, 2021).", "Spin–orbit coupling is left out, which can move the gradients at and beside Ir. In our tests it moved some heavy elements' by next to nothing, and Bi's in Bi₂Se₃ by over half."], "caution": "Some of these results are doubtful; see the notes after them.", "values": {"sites": {"Ca": {"Vzz_1e21_V_per_m2": 0.49, "asymmetry": 0.0, "isotope": "43Ca", "quadrupole_coupling_size_MHz": 0.486, "highest_NQR_line_MHz": 0.104}, "Rh": {"Vzz_1e21_V_per_m2": 3.05, "asymmetry": 0.29}, "Ir": {"Vzz_1e21_V_per_m2": -13.1, "asymmetry": 0.0, "Vzz_axis": "along c", "isotope": "191Ir", "quadrupole_coupling_size_MHz": 259, "highest_NQR_line_MHz": 129}}}, "structure": {"cell": {"a": 5.291, "c": 8.682}, "sites": [["Ca", "4f", "1/3", "2/3", 0.068], ["Rh", "6h", 0.831, 0.662, 0.25], ["Ir", "2a", 0, 0, 0]], "relaxed_in": "r²SCAN", "starting_structure": "a guess, made by putting other elements into another crystal's structure, and relaxing or resizing it with learned potentials"}, "ground_state": {"method": "r²SCAN", "program": "dft", "energy_above_hull_meV_per_atom": 0, "magnetic_order": "none"}, "notes_on_the_results": {"notes": ["By Löwdin's projections in the DFT code, Ir's d orbitals hold 7.98 electrons, and dxy + dx²−y² − (dxz + dyz)/2 − dz² is +0.32, with z along the axis of Vzz. These counts move charge from anions to cations, so they compare only between sites with like neighbours, and to about 0.03 electron. A positive imbalance makes Vzz more positive, but uneven p orbitals, which aren't counted, often outweigh it.", "The gradient at Ir is less sure than the known error says.", "At Ca and Rh, a coarser mesh of k-points may change the gradient by up to a quarter, or by 0.04 × 10²¹ V/m² where it is small.", "The remaining notes are on the crystal's structure and ground state.", "Learned potentials relaxed some other structures of this formula and put them higher, and DFT didn't calculate them, so one may still be lower."]}, "run_times": {"this_property": ["r²SCAN single point with electric field gradients (12 atoms, 1,152 k-points): 69 s on 4 vCPUs (Intel Xeon).", "r²SCAN single point with electric field gradients on a coarser k-mesh as a check (12 atoms, 600 k-points): 29 s on 4 vCPUs (Intel Xeon).", "r²SCAN single point (12 atoms, 600 k-points): 25 s on 4 vCPUs (AMD EPYC).", "Together these used 8.2 vCPU-minutes."]}}